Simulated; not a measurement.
{"material": "amorphous SiO₂/largely crystalline HfO₂ with an oxide layer of 75% V and 25% Lu", "family": "dipole layers between amorphous silica and largely crystalline hafnia", "design": {"dopant": "Lu", "codopant": "V", "share": 75}, "added_cations_1e14_per_cm2": {"Lu": 1.81, "V": 5.44}, "method": "Learned potentials made this structure. NEP89 quenched the two films, and PET-MAD relaxed them, and then, with every mass set to 25 u, melted the middle of the stack at 5000 K, held it at 3200 K for 4.5 ps, cooled it to 1400 K in 9 ps and then to 100 K, and relaxed it. r²SCAN at 500 eV (PAW, Γ point, dipole correction) then relaxed it for up to 12 steps, towards 0.12 eV/Å. Atoms tagged 0 stayed where the potentials put them, and those tagged 2 moved as one body. The undoped stacks' and crystalline oxides' values were calculated beforehand in the DFT code, with the same PAW files. A threshold shift is the vacuum step of a blank, which is the same stack with a layer of HfO₂, less this stack's.", "check_against_measurements": "This method missed its check: for six elements, differences between mean shifts were 0.32 V off, where 0.25 was allowed and predicting no change gives 0.44. That supports a large change's direction, and not its size. The other quantities are unchecked. No measured shift was compared for Lu. No measured shift was compared for V.", "limits": "There is no silicon channel, gate metal or fixed charge, and the layer was put at the interface by hand. The potentials have no explicit long-range electrostatics. PET-MAD's energies favour large dipoles more than r²SCAN's do, so it probably exaggerates differences between layers. The slab's free faces can set its gap. The melt's height is fixed by an assumed volume for each oxide, which the added thickness mostly repeats.", "note": "This is one small glass. Its step scatters from glass to glass by 0.6 to 1.2 V, depending on the layer, so only the mean of many is a prediction. A state's shares are as the DFT code divides it among the atoms, and another division would give other shares.", "zero_of_the_shifts": "The blank only adds HfO₂ to HfO₂, which should shift nothing, yet its vacuum step lies 0.26 ± 0.05 V from that of the stack with no layer, for an unknown cause. So the zero of these shifts is unsure by about that much, and those from the blank were mostly more negative than the measured ones. This layer's mean shift is negative from the blank and positive from the stack with no layer, so the calculation doesn't show which way it moves a threshold.", "threshold_shift_of_all_cells_V": {"mean": -0.112, "standard_error": 0.066, "cells": 127, "mean_from_the_stack_with_no_layer": 0.15}, "r2SCAN": {"vacuum_step_hafnia_less_silica_eV": -2.241, "slab_gap_eV": 1.739, "highest_filled_state_shares": {"O": 0.93, "Si": 0.03, "Hf": 0.0, "V": 0.0, "Lu": 0.04}, "lowest_empty_state_shares": {"O": 0.27, "Si": 0.0, "Hf": 0.03, "V": 0.69, "Lu": 0.0}, "threshold_shift_V": 1.325, "largest_force_left_eV_per_angstrom": 0.079, "dopants": {"Lu": {"effective_coordination_number": 3.56, "oxygen_bond_angstrom": 2.09, "share_of_its_oxygens_on_Si": 0.75, "share_of_its_oxygens_on_Hf": 0.12}, "V": {"effective_coordination_number": 3.84, "oxygen_bond_angstrom": 1.711, "share_of_its_oxygens_on_Si": 0.14, "share_of_its_oxygens_on_Hf": 0.68}}, "Si_O_Si_bridges": 44, "oxygens_on_one_Si": 8, "O_O_bonds": 0}, "structure_from_the_learned_potentials": {"cell_angstrom": [10.5, 10.5, 30.0], "elements": "O O O O O O O O O O Si O O Si O Si O Si Si Si O O Si O Si Si O O O O O O O O O Si Si Si Si O O O O Si Si Si Si O O O O O O Si O Si Si Si O Si Si O O O Si O O O O O O O O O Hf O O Hf O O O O Hf Hf O Hf Hf O O O O O O O Hf Hf Hf O O O Hf O O O O Hf O O O O O Hf Hf O O O O Hf O O O Hf Hf O O Hf Hf O O O Hf O Hf O O Hf Hf O Hf O Hf O O O O O V O Lu V V O Lu V O O O O O O O O O O O O O O V V", "tags": "11111101011001100110110011000111111010000000110010101101010001010100000021221212222211112112111112211221111222121222221121212211222221111121221111111111111111111111111111", "positions_angstrom": [[1.508, 6.04, 12.061], [3.446, 7.942, 12.33], [9.596, 6.164, 13.12], [1.518, 0.402, 9.736], [10.017, 4.823, 10.915], [8.482, 2.612, 12.5], [4.453, 9.65, 6.816], [10.264, 0.9, 13.246], [8.537, 1.467, 6.367], [8.697, 7.039, 10.829], [3.112, 6.309, 11.987], [7.376, 3.233, 5.054], [0.946, 4.693, 7.056], [3.379, 4.211, 14.298], [5.801, 0.109, 10.616], [6.876, 3.673, 8.977], [5.668, 2.308, 6.579], [3.731, 1.756, 12.593], [1.646, 1.951, 10.242], [7.638, 4.477, 6.095], [7.526, 4.738, 10.011], [6.977, 2.129, 9.443], [7.037, 1.801, 5.839], [3.736, 7.984, 8.874], [10.05, 2.404, 12.512], [0.01, 10.313, 9.513], [4.227, 7.091, 6.468], [0.634, 2.072, 6.647], [2.06, 8.692, 6.949], [1.298, 9.438, 12.371], [3.673, 5.307, 13.121], [3.819, 6.037, 10.556], [9.427, 8.754, 12.998], [0.316, 2.212, 11.105], [7.239, 7.631, 12.961], [10.15, 5.696, 7.079], [8.77, 7.372, 12.419], [1.544, 3.213, 7.385], [5.978, 0.838, 9.226], [6.539, 0.26, 5.462], [0.088, 8.867, 8.781], [5.784, 6.479, 8.444], [7.687, 3.846, 7.593], [4.573, 2.698, 7.705], [2.682, 9.205, 13.114], [4.812, 7.028, 9.649], [0.469, 8.68, 7.199], [9.09, 5.178, 5.954], [5.755, 7.754, 10.68], [5.279, 3.87, 8.619], [3.629, 0.041, 12.799], [10.352, 9.984, 6.424], [2.961, 2.09, 11.188], [10.29, 9.995, 12.421], [9.738, 0.863, 8.554], [0.153, 5.175, 12.36], [5.798, 6.813, 6.837], [8.905, 5.603, 10.046], [4.536, 1.378, 8.661], [9.944, 0.983, 6.953], [3.575, 8.362, 7.286], [9.731, 10.155, 10.913], [6.461, 5.6, 6.008], [0.3, 3.755, 13.142], [6.073, 9.755, 6.678], [3.009, 2.719, 13.732], [9.519, 5.755, 8.573], [6.605, 8.215, 6.526], [3.15, 3.108, 7.044], [6.627, 10.364, 8.094], [1.504, 2.949, 8.973], [10.481, 7.232, 6.682], [4.661, 1.298, 23.129], [0.297, 4.559, 17.655], [1.159, 8.019, 24.518], [1.156, 9.273, 22.935], [7.943, 8.811, 15.879], [6.407, 5.434, 23.418], [5.426, 2.278, 18.236], [1.161, 6.547, 23.131], [6.407, 4.059, 24.888], [8.155, 9.275, 22.936], [9.908, 5.436, 23.418], [4.66, 2.767, 24.52], [2.737, 5.352, 18.21], [1.699, 1.786, 20.816], [9.606, 0.832, 19.165], [10.303, 2.548, 20.424], [8.158, 6.55, 23.128], [5.686, 8.842, 17.465], [1.055, 6.854, 19.418], [1.161, 4.021, 22.938], [6.708, 5.947, 21.385], [3.511, 2.44, 20.254], [3.899, 8.701, 16.207], [0.963, 8.928, 20.896], [3.444, 1.376, 18.095], [2.91, 1.62, 24.946], [2.908, 4.06, 24.897], [1.533, 1.135, 18.991], [8.52, 3.35, 20.898], [9.904, 1.621, 24.946], [2.91, 6.871, 24.946], [9.644, 5.154, 21.057], [7.337, 2.996, 15.496], [6.48, 5.348, 19.452], [4.687, 6.296, 19.457], [6.408, 9.311, 24.894], [8.159, 1.302, 23.12], [4.658, 6.549, 23.127], [6.78, 6.321, 15.171], [9.906, 0.185, 23.419], [5.527, 1.878, 20.224], [6.407, 6.868, 24.945], [9.908, 6.87, 24.944], [4.664, 9.274, 22.933], [4.655, 4.022, 22.937], [2.908, 0.185, 23.418], [2.682, 0.032, 21.355], [9.994, 7.15, 17.417], [1.157, 1.297, 23.135], [4.639, 9.351, 20.798], [4.66, 8.019, 24.518], [9.19, 1.855, 17.593], [2.909, 9.312, 24.887], [8.158, 2.769, 24.514], [7.362, 2.665, 17.348], [6.029, 0.332, 21.382], [8.158, 4.027, 22.932], [6.413, 1.618, 24.943], [8.157, 8.019, 24.519], [9.907, 4.062, 24.89], [6.411, 0.182, 23.418], [9.862, 7.89, 21.145], [2.802, 5.405, 21.123], [9.744, 5.658, 19.093], [7.89, 7.588, 21.18], [6.854, 0.666, 16.723], [1.158, 2.77, 24.522], [3.566, 0.083, 16.683], [2.909, 5.432, 23.423], [9.903, 9.312, 24.891], [10.391, 0.134, 21.174], [2.236, 8.028, 17.192], [6.386, 3.648, 20.581], [7.86, 1.658, 19.94], [5.643, 5.499, 15.981], [2.954, 8.06, 20.463], [5.536, 9.228, 12.009], [1.884, 4.453, 17.039], [7.165, 9.643, 17.309], [2.643, 8.845, 14.648], [7.042, 1.924, 13.749], [3.038, 6.322, 19.805], [6.327, 4.775, 17.474], [5.352, 8.652, 14.635], [8.226, 9.79, 18.632], [7.069, 10.171, 13.638], [4.48, 6.644, 16.364], [6.279, 8.412, 20.508], [2.494, 2.91, 17.13], [0.375, 9.406, 18.877], [2.202, 4.802, 15.309], [4.778, 4.173, 15.122], [5.279, 2.05, 12.71], [8.319, 4.175, 18.98], [4.492, 0.128, 19.326], [8.022, 6.723, 19.288], [7.017, 8.651, 14.434], [0.79, 7.951, 18.044]]}, "structure_after_r2SCAN": {"cell_angstrom": [10.5, 10.5, 30.0], "elements": "O O O O O O O O O O Si O O Si O Si O Si Si Si O O Si O Si Si O O O O O O O O O Si Si Si Si O O O O Si Si Si Si O O O O O O Si O Si Si Si O Si Si O O O Si O O O O O O O O O Hf O O Hf O O O O Hf Hf O Hf Hf O O O O O O O Hf Hf Hf O O O Hf O O O O Hf O O O O O Hf Hf O O O O Hf O O O Hf Hf O O Hf Hf O O O Hf O Hf O O Hf Hf O Hf O Hf O O O O O V O Lu V V O Lu V O O O O O O O O O O O O O O V V", "tags": "11111101011001100110110011000111111010000000110010101101010001010100000021221212222211112112111112211221111222121222221121212211222221111121221111111111111111111111111111", "positions_angstrom": [[1.502, 5.995, 12.032], [3.4, 7.898, 12.321], [9.632, 6.135, 13.146], [1.518, 0.382, 9.721], [9.998, 4.783, 10.92], [8.489, 2.659, 12.461], [4.453, 9.65, 6.816], [10.159, 0.882, 13.252], [8.537, 1.467, 6.367], [8.702, 7.008, 10.852], [3.101, 6.264, 11.979], [7.376, 3.233, 5.054], [0.946, 4.693, 7.056], [3.399, 4.107, 14.265], [5.8, 0.094, 10.611], [6.876, 3.673, 8.977], [5.668, 2.308, 6.579], [3.735, 1.681, 12.551], [1.66, 1.928, 10.221], [7.638, 4.477, 6.095], [7.515, 4.738, 10.016], [6.977, 2.127, 9.448], [7.037, 1.801, 5.839], [3.736, 7.984, 8.874], [10.049, 2.395, 12.506], [0.005, 10.308, 9.505], [4.227, 7.091, 6.468], [0.634, 2.072, 6.647], [2.06, 8.692, 6.949], [1.264, 9.457, 12.412], [3.641, 5.264, 13.139], [3.82, 6.007, 10.554], [9.384, 8.732, 12.979], [0.361, 2.176, 11.135], [7.252, 7.49, 13.035], [10.15, 5.696, 7.079], [8.779, 7.315, 12.441], [1.544, 3.213, 7.385], [5.978, 0.838, 9.226], [6.539, 0.26, 5.462], [0.088, 8.867, 8.781], [5.784, 6.479, 8.444], [7.687, 3.846, 7.593], [4.573, 2.698, 7.705], [2.647, 9.149, 13.123], [4.802, 7.012, 9.646], [0.469, 8.68, 7.199], [9.09, 5.178, 5.954], [5.73, 7.728, 10.703], [5.279, 3.87, 8.619], [3.61, -0.021, 12.808], [10.352, 9.984, 6.424], [2.997, 2.032, 11.143], [10.246, 9.982, 12.419], [9.738, 0.863, 8.554], [0.154, 5.137, 12.353], [5.798, 6.813, 6.837], [8.904, 5.584, 10.043], [4.536, 1.378, 8.661], [9.944, 0.983, 6.953], [3.575, 8.362, 7.286], [9.723, 10.153, 10.904], [6.461, 5.6, 6.008], [0.31, 3.727, 13.154], [6.073, 9.755, 6.678], [2.998, 2.635, 13.678], [9.519, 5.755, 8.573], [6.605, 8.215, 6.526], [3.15, 3.108, 7.044], [6.627, 10.364, 8.094], [1.504, 2.949, 8.973], [10.481, 7.232, 6.682], [4.64, 0.885, 23.173], [0.29, 4.242, 17.625], [1.137, 7.606, 24.563], [1.135, 8.86, 22.979], [7.917, 8.625, 15.888], [6.386, 5.021, 23.462], [5.333, 2.011, 18.332], [1.14, 6.134, 23.175], [6.386, 3.647, 24.932], [8.134, 8.862, 22.98], [9.887, 5.023, 23.462], [4.639, 2.354, 24.564], [2.718, 4.993, 18.282], [1.622, 1.402, 20.895], [9.538, 0.452, 19.219], [10.234, 2.171, 20.486], [8.137, 6.137, 23.172], [5.642, 8.468, 17.542], [1.023, 6.522, 19.422], [1.14, 3.609, 22.983], [6.692, 5.557, 21.431], [3.438, 2.069, 20.365], [3.838, 8.422, 16.207], [0.954, 8.55, 20.921], [3.379, 1.07, 18.176], [2.889, 1.207, 24.99], [2.887, 3.648, 24.941], [1.486, 0.8, 19.053], [8.467, 2.998, 20.92], [9.882, 1.208, 24.99], [2.889, 6.458, 24.99], [9.61, 4.79, 21.062], [7.325, 2.644, 15.573], [6.422, 4.993, 19.49], [4.668, 6.0, 19.514], [6.386, 8.898, 24.938], [8.137, 0.89, 23.164], [4.637, 6.137, 23.171], [6.798, 6.111, 15.26], [9.885, -0.228, 23.463], [5.464, 1.531, 20.302], [6.386, 6.456, 24.989], [9.887, 6.458, 24.988], [4.643, 8.861, 22.978], [4.634, 3.609, 22.981], [2.887, -0.228, 23.462], [2.649, -0.363, 21.403], [9.906, 6.811, 17.457], [1.136, 0.885, 23.179], [4.629, 8.993, 20.825], [4.639, 7.606, 24.562], [9.135, 1.469, 17.653], [2.887, 8.899, 24.931], [8.137, 2.356, 24.559], [7.309, 2.316, 17.42], [5.997, -0.044, 21.433], [8.137, 3.614, 22.977], [6.392, 1.205, 24.987], [8.136, 7.606, 24.564], [9.886, 3.65, 24.934], [6.389, -0.231, 23.462], [9.859, 7.523, 21.224], [2.784, 5.057, 21.165], [9.699, 5.288, 19.088], [7.888, 7.189, 21.226], [6.709, 0.342, 16.92], [1.137, 2.358, 24.567], [3.546, -0.237, 16.795], [2.888, 5.02, 23.467], [9.882, 8.899, 24.935], [10.384, -0.237, 21.221], [2.145, 7.676, 17.138], [6.342, 3.296, 20.622], [7.795, 1.298, 19.989], [5.648, 5.269, 16.017], [2.928, 7.705, 20.481], [5.5, 9.224, 12.009], [1.888, 4.144, 17.046], [7.097, 9.3, 17.399], [2.621, 8.746, 14.65], [7.075, 1.819, 13.678], [3.014, 5.972, 19.84], [6.269, 4.476, 17.504], [5.313, 8.479, 14.668], [8.161, 9.393, 18.731], [7.019, 10.064, 13.652], [4.44, 6.385, 16.364], [6.271, 8.036, 20.613], [2.466, 2.59, 17.122], [0.338, 9.05, 18.912], [2.246, 4.599, 15.358], [4.83, 4.012, 15.028], [5.283, 1.953, 12.678], [8.28, 3.8, 18.987], [4.47, -0.193, 19.386], [7.984, 6.345, 19.327], [6.978, 8.536, 14.456], [0.728, 7.604, 18.042]]}, "run_times": ["melt and quench of 2 cells with the learned potential PET-MAD, 64 runs (170 atoms): 2,165 to 5,495 s each on 4 vCPUs (AMD EPYC, Intel Xeon).", "r²SCAN relaxation, 128 runs (170 atoms): 115 to 897 s each on 16 vCPUs (AMD EPYC, Intel Xeon).", "HSE06 single point, 4 runs (170 atoms): 672 to 1,406 s each on 16 vCPUs (AMD EPYC, Intel Xeon)."]}